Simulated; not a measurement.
{"formula": "NiCo3Te8", "space_group": "R-3m", "property": "optical response and colour of a metal", "method": {"name": "r²SCAN+rVV10", "program": "dft", "known_error": "In our tests on 21 metals, its reflectance near 633 nm missed the measured one by 4 percentage points in the median, but by 19 to 28 in copper, TiN and AuAl₂, and in an earlier test by 38 in VN."}, "notes": ["The spectrum is that of independent particles, without local fields or spin–orbit coupling. The free electrons' damping isn't calculated, but taken as 0.1 eV. The transitions between bands are smeared by 0.1 eV, and their lifetimes, which would smooth peaks and dips, are left out.", "A reflectance is a flat surface's at normal incidence, and the colour is that of its mirror reflection in daylight. They and ε are means over polarisations. The film is free-standing and has that mean ε, and the sunlight is AM1.5G. The sphere is far smaller than the wavelength, and a value for a range is a mean over photon energy.", "Local fields would change ε most for light polarised perpendicular to its layers.", "The lowest plasmon is taken as the first energy at which ε₁ rises through zero with an ε₂ under 2, or under 5 if that zero is sharp. The strongest peak of energy loss can lie far higher. Over 8 eV ε₁ often grazes zero, so the plasmon can be many eV wide, and another zero could have counted. Its energy hasn't been tested against measurement."], "structure": {"cell": {"a": 7.417, "c": 17.811}, "sites": [["Ni", "3a", 0, 0, 0], ["Co", "9e", 0.5, 0, 0], ["Te", "6c", 0, 0, 0.2564], ["Te", "18h", 0.1645, 0.8355, 0.5905]], "relaxed_in": "r²SCAN+rVV10", "starting_structure": "a calculated one from the Alexandria database"}, "values": {"unscreened_plasma_energy_of_free_electrons_eV": 3.7, "least_unscreened_plasma_energy_over_polarisations_eV": 2.1, "polarisation_of_plasmon_and_onset": "across c", "lowest_plasmon_eV": 18.47, "interband_onset_eV": null, "reflectance_percent": {"450 nm": 41, "550 nm": 48, "633 nm": 48, "650 nm": 47}, "permittivity_at_633_nm": {"ε1": 2.0, "ε2": 17}, "interband_ε2": {"0.5 eV": 21, "0.75 eV": 25, "1 eV": 26, "1.25 eV": 24, "1.5 eV": 16, "2 eV": 17, "3 eV": 9.5, "5 eV": 7.9}, "colour_CIELAB": {"L*": 75, "a*": -2, "b*": 6, "C*": 6}, "sunlight_absorbed_by_an_opaque_piece_percent": 49, "daylight_through_a_10_nm_film_percent": 30, "width_of_hyperbolic_range_eV": 0.0, "absorption_of_a_small_sphere_in_water_um2_per_um3": {"400 to 700 nm": 18, "700 to 1350 nm": 7.0}, "mean_interband_ε2_from_800_to_2500_nm": 23}, "ground_state": {"method": "r²SCAN+rVV10", "program": "dft", "energy_above_hull_meV_per_atom": 34, "magnetic_order": "none"}, "notes_on_the_results": {"notes": ["The free electrons' plasma energy is 3.70 eV (4.3 across c and 2.1 along c). The plasmon is given for light polarised across c, where the crystal conducts best. That polarisation's ε₁ first rises through zero at 1.09 eV, but with an ε₂ of 25 that is too damped to count as a plasmon. The lowest zero that is sharp, or has little loss, is the plasmon at 18.47 eV.", "Up to 8 eV, the mean ε₂ of the transitions between bands has local peaks of 28 at 1.1 eV and 8.0 at 5.1 eV. For light polarised across c, the ε₂ of the transitions between bands is already over 1 at 0.3 eV, the lowest energy that is looked at, so no onset is given. A clear window, in which it stays under 1 just above the plasmon, is looked for only where the plasmon lies under 5 eV.", "At 633 nm, by axis, ε is 1.7 + 20i across c and 2.5 + 10i along c. Depending on the polarisation, it reflects 52% across c and 38% along c, a contrast of 14 points.", "Between 0.5 and 5 eV, a small sphere of it in water absorbs with its most prominent peak at 4.32 eV, where its cross-section for each volume is 57 μm² per μm³ and ε is −1.0 + 5.8i for the polarisation that absorbs most. The sphere's plasmon needs ε₁ near −3.5 and a small ε₂.", "From 2.07 eV to 3.27 eV, ε₁ is negative for one polarisation and positive for another, and that is the widest of several such stretches. But to count as hyperbolic it has to be larger in size than ε₂ in both, and no such range is 0.05 eV wide. Within that stretch it comes nearest at 2.48 eV, where ε is −3.6 + 14i across c and 3.7 + 7.9i along c."]}, "run_times": {"this_property": ["r²SCAN+rVV10 single point with independent-particle optics (12 atoms, 6×6×6 k-mesh, 199 bands, k·p interpolation between the k-points): 2.7 min on 4 vCPUs (AMD EPYC)."]}}